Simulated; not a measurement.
{"formula": "Mo2NiRh9", "space_group": "P-1", "property": "electric field gradients and quadrupole couplings", "method": {"name": "r²SCAN", "program": "our DFT code", "known_error": "In our tests on 74 crystals, 83 quadrupole couplings of various elements lay typically 10% from the measured ones, and within 25% four times in five, though small ones can be far off."}, "notes": ["The gradients are for atoms at rest. Vzz is the tensor's principal value of largest size. A coupling is the size of eQVzz/h, for the isotope's tabulated quadrupole moment Q (Stone, IAEA, INDC(NDS)-0833, 2021). A site's number counts its element's sites in the structure's order.", "The gradient at Ni is less sure than the known error says. In our repeats of gradients over 0.3 × 10²¹ V/m² that passed our other checks, our DFT code's and VASP's sizes differed by over a quarter at 17 of 48 sites of Ni and 12 of 44 of Ir, against 4% of all others."], "caution": "Some of these results are doubtful; see the notes after them.", "values": {"sites": {"Mo": {"Vzz_1e21_V_per_m2": 1.79, "asymmetry": 0.55, "Vzz_axis": "at 44° to its shortest bond (to Rh)", "isotope": "95Mo", "quadrupole_coupling_size_MHz": 0.951, "highest_NQR_line_MHz": 0.271}, "Ni": {"Vzz_1e21_V_per_m2": 1.98, "asymmetry": 0.7, "isotope": "61Ni", "quadrupole_coupling_size_MHz": 7.74, "highest_NQR_line_MHz": 4.17}, "Rh1": {"Vzz_1e21_V_per_m2": -2.69, "asymmetry": 0.78}, "Rh2": {"Vzz_1e21_V_per_m2": -2.03, "asymmetry": 0.49}, "Rh3": {"Vzz_1e21_V_per_m2": 1.56, "asymmetry": 0.65}, "Rh4": {"Vzz_1e21_V_per_m2": -1.76, "asymmetry": 0.82}, "Rh5": {"Vzz_1e21_V_per_m2": -1.3, "asymmetry": 0.6}}}, "structure": {"cell": {"a": 4.669, "b": 5.99, "c": 6.583, "alpha": 111.33, "beta": 90.42, "gamma": 104.53}, "sites": [["Mo", "2i", 0.0902, 0.7691, 0.5931], ["Ni", "1a", 0, 0, 0], ["Rh", "1h", 0.5, 0.5, 0.5], ["Rh", "2i", 0.1614, 0.4916, 0.1709], ["Rh", "2i", 0.2466, 0.2531, 0.7473], ["Rh", "2i", 0.3266, 0.997, 0.3309], ["Rh", "2i", 0.4099, 0.7537, 0.9148]], "relaxed_in": "r²SCAN", "starting_structure": "a calculated one from the Alexandria database"}, "ground_state": {"method": "r²SCAN", "program": "our DFT code", "energy_above_hull_meV_per_atom": 84, "magnetic_order": "none"}, "notes_on_the_results": {"notes": ["By Löwdin's projections, Mo's d orbitals hold 5.12 electrons, and dxy + dx²−y² − (dxz + dyz)/2 − dz² is −0.01, with z along the axis of Vzz. These counts move charge from anions to cations, so they compare only between sites with like neighbours, and to about 0.03 electron. A positive imbalance makes Vzz more positive, but uneven p orbitals, which aren't counted, often outweigh it.", "At Ni, Rh1, Rh2, Rh3, Rh4 and Rh5, a coarser mesh of k-points may change the gradient by up to a quarter, or by 0.04 × 10²¹ V/m² where it is small.", "Where the asymmetry is near 1, Vzz's sign and axis say little."]}, "run_times": {"this_property": ["Our DFT code, r²SCAN single point with electric field gradients, 2 runs (12 atoms): 44 s (576 k-points) and 78 s (1,260 k-points) on 16 vCPUs (Intel Xeon).", "Our DFT code, r²SCAN single point (12 atoms, 576 k-points): 79 s on 16 vCPUs (Intel Xeon).", "Together these used 54 vCPU-minutes."]}}